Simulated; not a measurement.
{"material": "Nb on CdS(000-1)", "family": "semiconductors under one contact", "design": {"semiconductor": "CdS", "face": "(000-1)", "contact": "Nb"}, "name": "Nb on CdS(000-1)", "semiconductor": "CdS", "semiconductor_face": "(000-1)", "contact": "Nb", "contact_structure": "bcc", "contact_space_group": "Im-3m", "spin": "none, so any magnetic order is left out", "terminating_element": null, "segregated_element": null, "method": "Periodic cells of alternating semiconductor and contact, each with two interfaces and its own orientation of the contact, which takes the strain. The learned potential PET-MAD chose each cell's endings and arrangement. Our DFT code then relaxed all but the semiconductor's middle in r²SCAN (PAW, 480 eV). A barrier joins r²SCAN's Fermi level to the bulk's HSE06 band edges through the electrostatic potential in that middle, with spin–orbit coupling in the valence edge. It is the named face's, and the interface energy is the mean of that face's and the opposite one's. The interface energy is against the bulk semiconductor and the strained contact, whose strain energy is the learned potential's, at the chemical potentials given, which are in the middle of any range that is left free, and against the pure element for any added atoms. That with no reservoir has each cell at the potentials that favour it least, of those that the two crystals allow. A relaxation has settled once its forces are under 0.12 eV/Å and the next step promises under 0.03 eV, or once they are under 0.35 eV/Å and two steps have gained under 0.03 eV.", "check_against_measurements": {"summary": "The calculated electron barriers were compared with 84 published values, for cleanly laid metals and a few silicides on 16 semiconductors, and their difference between two semiconductors under one contact was 0.42 eV off (root mean square), or 0.38 eV without two partly finished cases. Diamond, SiC, GaN and ZnO were then set aside, as their barriers had been 0.6 to 1.2 eV off in separate checks of changing the contact, and on the other eleven it was 0.30 eV off, against 0.58 eV for predicting none, with barriers that were 0.16 eV too low on average, and nearly 0.4 eV on ZnS, ZnTe and CdTe. The difference between two contacts on one III–V crystal was worse than predicting none, and so was that between two nitrides or other such compounds on Si or Ge. On Ge, counting a later comparison, six of the seven contacts that were calculated under 0.35 eV measure 0.49 to 0.60. The ordered alloys, InAs, GaSb, AlSb, AlP, BP, BAs, BeTe, CdSe, the polar faces of CdS, compound contacts on any of these but Si and Ge, hole barriers, interface energies and the effect of changing the face are unchecked.", "properties": {"electron barrier": {"bar": "missed, with an error in a change of 0.42 eV, against a bar of 0.40 and 1.50 for predicting no change, once two partly finished cases are counted", "least_change_taken_as_resolved": "0.45 eV"}}, "failed": {"a barrier's change between two contacts on one III–V crystal": "an error in a change of 0.22 eV, against a bar of 0.40 and 0.17 for predicting no change", "a barrier's change between two nitrides or other such compounds on Si or Ge": "an error in a change of 0.36 eV, against a bar of 0.40 and 0.26 for predicting no change"}}, "notes": ["on this polar face the barrier is rough, as the potential's slope in the semiconductor's middle is followed in a straight line to the face", "every interface is clean and at 0 K; the search lets the outer 3 to 4 Å of each crystal mix, which for a reactive metal can take up most or all of the contact, as that may be only 11 Å thick", "the search is short and can miss the lowest arrangement, and the barriers have no image lowering or band bending", "the k-mesh is shifted to leave out the zone's centre, so states at a band's very edge aren't sampled; a negative barrier means that the Fermi level lies in the band, and its size is rough", "VASP supplied the band edges' small steps from the k-mesh to the true extrema, and the spin–orbit shift", "the search could add or remove outer atoms, so the element that meets the contact needn't be the one that usually ends this face"], "caution": "Some of these results are doubtful; see the notes after them.", "electron_barrier_eV": 0.22, "hole_barrier_eV": 1.95, "hse06_band_gap_eV": 2.16, "interface_energy_J_per_m2": -0.49, "interface_energy_with_no_reservoir_J_per_m2": 0.21, "values_are": "means over the cells", "cells_without_a_result": 0, "barrier_standard_error_eV": 0.13, "barrier_standard_error_is": "from these cells' scatter", "chemical_potentials_against_the_elements_eV": {"Cd": -0.81, "S": -0.81, "Nb": 0.0}, "cells": [{"contact_face": "(110)", "contact_strains_percent": [1.6, -3.8], "area_angstrom2": 60.2, "formula": "Cd27Nb48S34", "electron_barrier_eV": -0.02, "hole_barrier_eV": 2.19, "interface_energy_J_per_m2": -0.51, "rough_electron_barrier_at_the_opposite_face_eV": 0.35, "k_mesh": [4, 4, 1], "largest_force_eV_per_angstrom": 0.047, "relaxation_settled": true, "thickest_mixed_layer_angstrom": 0.0, "contact_atoms": 48, "contact_atoms_over_3.6_angstrom_from_the_semiconductors": 32, "structure_from_the_learned_potential": {"lattice_angstrom": [[6.256, 3.612, 0.0], [-4.17, 7.223, 0.0], [-2.61, 0.593, 39.08]], "species": ["Nb", "Nb", "Nb", "Nb", "Nb", "Nb", "Nb", "Nb", "Nb", "Nb", "Nb", "Nb", "Nb", "Nb", "Nb", "Nb", "S", "S", "S", "S", "S", "S", "Cd", "Cd", "Cd", "Cd", "S", "S", "S", "S", "Cd", "Cd", "Cd", "Cd", "S", "S", "S", "S", "Cd", "Cd", "Cd", "Cd", "S", "S", "S", "S", "Cd", "Cd", "Cd", "Cd", "S", "S", "S", "S", "Cd", "Cd", "Cd", "Cd", "S", "S", "S", "S", "Cd", "Cd", "Cd", "Cd", "S", "S", "S", "S", "Cd", "Cd", "Cd", "S", "S", "S", "S", "Nb", "Nb", "Nb", "Nb", "Nb", "Nb", "Nb", "Nb", "Nb", "Nb", "Nb", "Nb", "Nb", "Nb", "Nb", "Nb", "Nb", "Nb", "Nb", "Nb", "Nb", "Nb", "Nb", "Nb", "Nb", "Nb", "Nb", "Nb", "Nb", "Nb", "Nb", "Nb"], "cartesian_positions_angstrom": [[-1.618, 3.939, -15.615], [2.236, 9.845, -15.488], [0.772, 1.678, -15.49], [4.091, 4.824, -15.482], [1.713, 7.122, -15.444], [1.258, 4.422, -15.445], [-1.089, 6.684, -15.421], [3.581, 2.147, -15.328], [-2.8, 5.011, -13.332], [-0.462, 2.789, -13.268], [2.948, 6.002, -13.144], [5.289, 3.777, -12.99], [-2.281, 7.703, -12.963], [0.048, 5.514, -12.952], [2.353, 3.301, -12.908], [0.578, 8.365, -12.844], [-1.764, 3.778, -11.512], [2.501, 9.653, -11.448], [0.709, 1.896, -11.36], [1.746, 5.094, -11.244], [-0.689, 7.027, -11.207], [3.909, 2.879, -11.134], [2.121, 3.639, -8.948], [-4.159, 7.237, -8.929], [-2.063, 3.631, -8.873], [-0.023, 7.228, -8.713], [4.207, 4.842, -8.087], [2.095, 8.425, -8.083], [2.051, 1.253, -8.045], [0.018, 4.794, -8.034], [2.085, 8.427, -5.5], [-2.085, 8.427, -5.5], [4.17, 4.816, -5.5], [0.0, 4.816, -5.5], [-2.085, 3.612, -4.666], [0.0, 7.223, -4.666], [0.0, 0.0, -4.666], [2.085, 3.612, -4.666], [-2.085, 3.612, -2.112], [0.0, 7.223, -2.112], [0.0, 0.0, -2.112], [2.085, 3.612, -2.112], [2.085, 8.427, -1.277], [-2.085, 8.427, -1.277], [4.17, 4.816, -1.277], [0.0, 4.816, -1.277], [2.085, 8.427, 1.277], [-2.085, 8.427, 1.277], [4.17, 4.816, 1.277], [0.0, 4.816, 1.277], [-2.085, 3.612, 2.112], [0.0, 7.223, 2.112], [0.0, 0.0, 2.112], [2.085, 3.612, 2.112], [-2.085, 3.612, 4.666], [0.0, 7.223, 4.666], [0.0, 0.0, 4.666], [2.085, 3.612, 4.666], [2.085, 8.427, 5.5], [-2.085, 8.427, 5.5], [4.17, 4.816, 5.5], [0.0, 4.816, 5.5], [-1.94, 8.345, 7.957], [0.004, 4.799, 8.043], [4.186, 4.758, 8.051], [2.174, 8.48, 8.059], [2.047, 3.544, 8.826], [0.077, 0.089, 8.925], [0.109, 7.197, 8.934], [4.17, 7.161, 9.04], [0.714, 2.103, 10.493], [0.521, 7.161, 11.41], [3.464, 7.004, 11.479], [0.209, 4.342, 12.089], [2.768, 2.065, 12.139], [-2.64, 6.136, 12.288], [5.338, 4.734, 12.364], [0.994, 2.737, 13.86], [2.043, 8.163, 13.92], [1.493, 5.492, 13.924], [-1.321, 4.961, 13.969], [-0.889, 7.706, 13.966], [3.846, 3.245, 14.009], [-3.753, 7.236, 14.129], [4.292, 5.95, 14.174], [2.161, 1.624, 16.344], [0.328, 6.573, 16.352], [-0.168, 3.874, 16.377], [2.648, 4.322, 16.384], [0.843, 9.275, 16.385], [3.151, 7.067, 16.419], [-2.518, 6.135, 16.43], [5.515, 4.784, 16.46], [2.014, 8.159, 18.783], [-0.852, 7.71, 18.789], [-3.717, 7.271, 18.816], [3.834, 3.182, 18.809], [0.978, 2.745, 18.801], [4.366, 5.905, 18.823], [1.492, 5.439, 18.787], [-1.364, 5.012, 18.792], [0.831, 9.281, 21.181], [2.134, 1.613, 21.244], [5.545, 4.779, 21.236], [2.661, 4.309, 21.229], [-0.193, 3.874, 21.227], [3.202, 7.034, 21.18], [0.313, 6.566, 21.198], [-2.539, 6.145, 21.212]]}, "structure_relaxed_in_r2scan": {"lattice_angstrom": [[6.256, 3.612, 0.0], [-4.17, 7.223, 0.0], [-2.632, 0.585, 38.987]], "species": ["Nb", "Nb", "Nb", "Nb", "Nb", "Nb", "Nb", "Nb", "Nb", "Nb", "Nb", "Nb", "Nb", "Nb", "Nb", "Nb", "S", "S", "S", "S", "S", "S", "Cd", "Cd", "Cd", "Cd", "S", "S", "S", "S", "Cd", "Cd", "Cd", "Cd", "S", "S", "S", "S", "Cd", "Cd", "Cd", "Cd", "S", "S", "S", "S", "Cd", "Cd", "Cd", "Cd", "S", "S", "S", "S", "Cd", "Cd", "Cd", "Cd", "S", "S", "S", "S", "Cd", "Cd", "Cd", "Cd", "S", "S", "S", "S", "Cd", "Cd", "Cd", "S", "S", "S", "S", "Nb", "Nb", "Nb", "Nb", "Nb", "Nb", "Nb", "Nb", "Nb", "Nb", "Nb", "Nb", "Nb", "Nb", "Nb", "Nb", "Nb", "Nb", "Nb", "Nb", "Nb", "Nb", "Nb", "Nb", "Nb", "Nb", "Nb", "Nb", "Nb", "Nb", "Nb", "Nb"], "cartesian_positions_angstrom": [[-1.613, 3.978, -15.567], [2.292, 9.866, -15.545], [0.75, 1.725, -15.522], [4.11, 4.876, -15.54], [1.754, 7.162, -15.503], [1.249, 4.437, -15.497], [-1.077, 6.715, -15.475], [3.596, 2.191, -15.454], [-2.771, 5.066, -13.271], [-0.466, 2.826, -13.224], [2.956, 6.042, -13.129], [5.324, 3.838, -13.094], [-2.259, 7.762, -13.039], [0.082, 5.551, -13.034], [2.365, 3.334, -13.007], [0.583, 8.415, -12.982], [-1.84, 3.716, -11.441], [2.48, 9.732, -11.442], [0.784, 1.949, -11.366], [1.733, 5.1, -11.268], [-0.638, 7.084, -11.288], [3.943, 2.947, -11.256], [2.089, 3.613, -9.016], [-4.158, 7.21, -8.95], [-2.081, 3.586, -8.839], [-0.034, 7.207, -8.773], [4.188, 4.784, -8.074], [2.078, 8.401, -8.055], [2.048, 1.235, -8.043], [0.004, 4.783, -8.026], [2.085, 8.427, -5.5], [-2.085, 8.427, -5.5], [4.17, 4.816, -5.5], [0.0, 4.816, -5.5], [-2.085, 3.612, -4.666], [0.0, 7.223, -4.666], [0.0, 0.0, -4.666], [2.085, 3.612, -4.666], [-2.085, 3.612, -2.112], [0.0, 7.223, -2.112], [0.0, 0.0, -2.112], [2.085, 3.612, -2.112], [2.085, 8.427, -1.277], [-2.085, 8.427, -1.277], [4.17, 4.816, -1.277], [0.0, 4.816, -1.277], [2.085, 8.427, 1.277], [-2.085, 8.427, 1.277], [4.17, 4.816, 1.277], [0.0, 4.816, 1.277], [-2.085, 3.612, 2.112], [0.0, 7.223, 2.112], [0.0, 0.0, 2.112], [2.085, 3.612, 2.112], [-2.085, 3.612, 4.666], [0.0, 7.223, 4.666], [0.0, 0.0, 4.666], [2.085, 3.612, 4.666], [2.085, 8.427, 5.5], [-2.085, 8.427, 5.5], [4.17, 4.816, 5.5], [0.0, 4.816, 5.5], [-1.95, 8.342, 7.972], [0.014, 4.782, 8.063], [4.195, 4.757, 8.067], [2.172, 8.48, 8.078], [2.058, 3.525, 8.841], [0.078, 0.089, 8.93], [0.106, 7.193, 8.932], [4.169, 7.156, 9.034], [0.721, 2.108, 10.577], [0.504, 7.147, 11.444], [3.443, 6.993, 11.505], [0.234, 4.353, 12.109], [2.807, 2.069, 12.184], [-2.637, 6.134, 12.274], [5.317, 4.737, 12.37], [1.008, 2.744, 13.936], [2.048, 8.196, 13.94], [1.494, 5.514, 13.949], [-1.326, 4.943, 13.99], [-0.894, 7.685, 14.003], [3.862, 3.261, 14.032], [-3.75, 7.248, 14.136], [4.278, 5.983, 14.176], [2.139, 1.622, 16.393], [0.324, 6.592, 16.396], [-0.178, 3.88, 16.395], [2.656, 4.352, 16.43], [0.834, 9.301, 16.421], [3.165, 7.066, 16.438], [-2.543, 6.133, 16.44], [5.532, 4.789, 16.481], [2.009, 8.167, 18.749], [-0.852, 7.708, 18.753], [-3.725, 7.265, 18.789], [3.826, 3.198, 18.776], [0.978, 2.756, 18.751], [4.362, 5.922, 18.776], [1.484, 5.459, 18.752], [-1.379, 5.014, 18.765], [0.831, 9.306, 21.127], [2.138, 1.618, 21.148], [5.534, 4.796, 21.136], [2.658, 4.332, 21.134], [-0.203, 3.887, 21.144], [3.182, 7.053, 21.134], [0.311, 6.581, 21.131], [-2.552, 6.157, 21.138]]}}, {"contact_face": "(110)", "contact_strains_percent": [0.8, -3.1], "area_angstrom2": 90.4, "formula": "Cd41Nb72S50", "electron_barrier_eV": 0.25, "hole_barrier_eV": 1.92, "interface_energy_J_per_m2": -0.5, "rough_electron_barrier_at_the_opposite_face_eV": 0.03, "k_mesh": [4, 4, 1], "largest_force_eV_per_angstrom": 0.085, "relaxation_settled": true, "thickest_mixed_layer_angstrom": 0.0, "contact_atoms": 72, "contact_atoms_over_3.6_angstrom_from_the_semiconductors": 48, "structure_from_the_learned_potential": {"lattice_angstrom": [[-4.17, 7.223, 0.0], [-8.341, -7.223, 0.0], [-3.178, -1.138, 39.138]], "species": ["Nb", "Nb", "Nb", "Nb", "Nb", "Nb", "Nb", "Nb", "Nb", "Nb", "Nb", "Nb", "Nb", "Nb", "Nb", "Nb", "Nb", "Nb", "Nb", "Nb", "Nb", "Nb", "Nb", "Nb", "S", "S", "S", "S", "S", "S", "S", "Cd", "Cd", "Cd", "Cd", "Cd", "Cd", "S", "S", "S", "S", "S", "S", "Cd", "Cd", "Cd", "Cd", "Cd", "Cd", "S", "S", "S", "S", "S", "S", "Cd", "Cd", "Cd", "Cd", "Cd", "Cd", "S", "S", "S", "S", "S", "S", "Cd", "Cd", "Cd", "Cd", "Cd", "Cd", "S", "S", "S", "S", "S", "S", "Cd", "Cd", "Cd", "Cd", "Cd", "Cd", "S", "S", "S", "S", "S", "S", "Cd", "Cd", "Cd", "Cd", "Cd", "Cd", "S", "S", "S", "S", "S", "S", "Cd", "Cd", "Cd", "Cd", "Cd", "S", "S", "S", "S", "S", "S", "S", "Nb", "Nb", "Nb", "Nb", "Nb", "Nb", "Nb", "Nb", "Nb", "Nb", "Nb", "Nb", "Nb", "Nb", "Nb", "Nb", "Nb", "Nb", "Nb", "Nb", "Nb", "Nb", "Nb", "Nb", "Nb", "Nb", "Nb", "Nb", "Nb", "Nb", "Nb", "Nb", "Nb", "Nb", "Nb", "Nb", "Nb", "Nb", "Nb", "Nb", "Nb", "Nb", "Nb", "Nb", "Nb", "Nb", "Nb", "Nb"], "cartesian_positions_angstrom": [[-7.598, 1.993, -15.628], [-9.003, -1.042, -15.602], [-6.194, 5.016, -15.54], [-4.845, -2.834, -15.559], [-6.221, -0.441, -15.556], [-4.817, 2.573, -15.528], [-10.413, 1.392, -15.514], [-3.444, 5.6, -15.499], [-2.049, 3.155, -15.501], [-3.454, 0.151, -15.484], [-0.653, 0.776, -15.418], [-7.604, -3.459, -15.448], [-8.281, 0.499, -13.269], [-6.87, 3.514, -13.213], [-9.688, -2.51, -13.192], [-5.583, 1.08, -13.156], [-4.194, -1.369, -13.183], [-5.448, -4.328, -13.138], [-4.089, 4.105, -13.128], [-11.035, -0.107, -13.125], [-6.918, -1.938, -13.085], [-1.339, -0.707, -13.008], [-2.806, 1.655, -13.091], [-8.298, -4.924, -12.91], [-7.645, 2.005, -11.47], [-9.086, -0.897, -11.45], [-5.811, 4.696, -11.355], [-2.239, 3.314, -11.398], [-3.977, 0.27, -11.376], [-8.387, -6.775, -11.267], [-6.87, -3.628, -11.281], [-8.346, 0.009, -9.004], [-6.273, 3.642, -8.945], [-10.398, -3.61, -8.818], [-12.483, -0.021, -8.744], [-6.301, -3.621, -8.766], [-4.16, 0.033, -8.774], [-4.193, -2.402, -8.109], [-6.286, 1.23, -8.122], [-10.378, 1.196, -8.063], [-4.162, 4.794, -8.057], [-8.363, -2.361, -8.042], [-2.066, 1.208, -8.03], [-10.426, 1.204, -5.5], [-4.17, -2.408, -5.5], [-8.341, -2.408, -5.5], [-6.256, 1.204, -5.5], [-4.17, 4.816, -5.5], [-2.085, 1.204, -5.5], [-8.341, 0.0, -4.666], [-6.256, 3.612, -4.666], [-6.256, -3.612, -4.666], [-4.17, 0.0, -4.666], [-2.085, 3.612, -4.666], [0.0, 0.0, -4.666], [-8.341, 0.0, -2.112], [-6.256, 3.612, -2.112], [-6.256, -3.612, -2.112], [-4.17, 0.0, -2.112], [-2.085, 3.612, -2.112], [0.0, 0.0, -2.112], [-10.426, 1.204, -1.277], [-4.17, -2.408, -1.277], [-8.341, -2.408, -1.277], [-6.256, 1.204, -1.277], [-4.17, 4.816, -1.277], [-2.085, 1.204, -1.277], [-10.426, 1.204, 1.277], [-4.17, -2.408, 1.277], [-8.341, -2.408, 1.277], [-6.256, 1.204, 1.277], [-4.17, 4.816, 1.277], [-2.085, 1.204, 1.277], [-8.341, 0.0, 2.112], [-6.256, 3.612, 2.112], [-6.256, -3.612, 2.112], [-4.17, 0.0, 2.112], [-2.085, 3.612, 2.112], [0.0, 0.0, 2.112], [-8.341, 0.0, 4.666], [-6.256, 3.612, 4.666], [-6.256, -3.612, 4.666], [-4.17, 0.0, 4.666], [-2.085, 3.612, 4.666], [0.0, 0.0, 4.666], [-10.426, 1.204, 5.5], [-4.17, -2.408, 5.5], [-8.341, -2.408, 5.5], [-6.256, 1.204, 5.5], [-4.17, 4.816, 5.5], [-2.085, 1.204, 5.5], [-1.935, 1.12, 7.999], [-10.573, 1.106, 8.001], [-8.232, -2.445, 8.022], [-6.258, 1.203, 8.048], [-4.203, -2.41, 8.061], [-4.223, 4.931, 8.064], [-10.411, -3.607, 8.664], [-8.377, -0.022, 8.798], [-4.114, 0.049, 8.892], [-6.313, 3.59, 8.953], [-6.222, -3.708, 8.965], [-0.016, -0.018, 9.05], [-9.994, -3.319, 11.036], [-8.881, 0.362, 11.185], [-3.622, 0.508, 11.27], [-6.812, 3.323, 11.36], [-6.066, -4.353, 11.427], [-3.999, 3.221, 12.005], [-11.026, -0.983, 12.005], [-6.334, 0.687, 12.036], [-7.838, -2.282, 12.071], [-8.824, -5.477, 12.232], [-1.713, -1.254, 12.346], [-4.668, -2.038, 12.408], [-10.806, 0.838, 13.718], [-3.878, 5.017, 13.806], [-8.032, 1.44, 13.848], [-5.221, 2.023, 13.833], [-6.617, -0.969, 13.852], [-9.431, -1.536, 13.914], [-2.419, 2.629, 13.95], [-8.018, -3.916, 13.972], [-3.79, -0.386, 14.041], [-6.71, 4.408, 14.056], [-1.06, 0.275, 14.12], [-5.269, -3.484, 14.234], [-11.473, -0.684, 16.274], [-8.709, -0.069, 16.279], [-5.954, 0.52, 16.31], [-4.541, 3.528, 16.316], [-10.136, -3.07, 16.324], [-3.167, 1.153, 16.379], [-7.324, 2.875, 16.395], [-7.357, -2.459, 16.386], [-8.72, -5.471, 16.402], [-1.753, -1.318, 16.417], [-5.973, -4.962, 16.404], [-4.565, -1.877, 16.424], [-5.248, -3.396, 18.804], [-8.018, 1.412, 18.757], [-6.643, -0.989, 18.779], [-8.043, -3.998, 18.78], [-10.804, 0.81, 18.747], [-9.423, -1.589, 18.731], [-1.078, 0.207, 18.786], [-3.85, 5.027, 18.762], [-2.485, 2.62, 18.774], [-3.867, -0.388, 18.795], [-6.623, 4.421, 18.797], [-5.246, 2.017, 18.772], [-5.926, -4.888, 21.164], [-8.704, -0.079, 21.167], [-7.327, -2.479, 21.188], [-8.733, -5.495, 21.192], [-11.492, -0.686, 21.148], [-10.113, -3.1, 21.18], [-1.774, -1.281, 21.21], [-4.539, 3.517, 21.195], [-3.166, 1.114, 21.233], [-4.544, -1.88, 21.223], [-7.313, 2.933, 21.205], [-5.929, 0.517, 21.214]]}, "structure_relaxed_in_r2scan": {"lattice_angstrom": [[-4.17, 7.223, 0.0], [-8.341, -7.223, 0.0], [-3.165, -1.144, 39.059]], "species": ["Nb", "Nb", "Nb", "Nb", "Nb", "Nb", "Nb", "Nb", "Nb", "Nb", "Nb", "Nb", "Nb", "Nb", "Nb", "Nb", "Nb", "Nb", "Nb", "Nb", "Nb", "Nb", "Nb", "Nb", "S", "S", "S", "S", "S", "S", "S", "Cd", "Cd", "Cd", "Cd", "Cd", "Cd", "S", "S", "S", "S", "S", "S", "Cd", "Cd", "Cd", "Cd", "Cd", "Cd", "S", "S", "S", "S", "S", "S", "Cd", "Cd", "Cd", "Cd", "Cd", "Cd", "S", "S", "S", "S", "S", "S", "Cd", "Cd", "Cd", "Cd", "Cd", "Cd", "S", "S", "S", "S", "S", "S", "Cd", "Cd", "Cd", "Cd", "Cd", "Cd", "S", "S", "S", "S", "S", "S", "Cd", "Cd", "Cd", "Cd", "Cd", "Cd", "S", "S", "S", "S", "S", "S", "Cd", "Cd", "Cd", "Cd", "Cd", "S", "S", "S", "S", "S", "S", "S", "Nb", "Nb", "Nb", "Nb", "Nb", "Nb", "Nb", "Nb", "Nb", "Nb", "Nb", "Nb", "Nb", "Nb", "Nb", "Nb", "Nb", "Nb", "Nb", "Nb", "Nb", "Nb", "Nb", "Nb", "Nb", "Nb", "Nb", "Nb", "Nb", "Nb", "Nb", "Nb", "Nb", "Nb", "Nb", "Nb", "Nb", "Nb", "Nb", "Nb", "Nb", "Nb", "Nb", "Nb", "Nb", "Nb", "Nb", "Nb"], "cartesian_positions_angstrom": [[-7.607, 2.01, -15.612], [-9.0, -1.036, -15.59], [-6.216, 5.03, -15.545], [-4.849, -2.847, -15.571], [-6.256, -0.428, -15.567], [-4.847, 2.595, -15.531], [-10.397, 1.395, -15.521], [-3.441, 5.616, -15.529], [-2.064, 3.162, -15.528], [-3.485, 0.156, -15.516], [-0.684, 0.776, -15.455], [-7.63, -3.466, -15.478], [-8.269, 0.507, -13.237], [-6.891, 3.54, -13.196], [-9.699, -2.515, -13.182], [-5.601, 1.087, -13.153], [-4.218, -1.398, -13.209], [-5.446, -4.346, -13.131], [-4.08, 4.117, -13.136], [-11.014, -0.142, -13.136], [-6.944, -1.921, -13.097], [-1.37, -0.688, -13.032], [-2.821, 1.657, -13.138], [-8.318, -4.926, -12.964], [-7.657, 2.035, -11.431], [-9.08, -0.906, -11.419], [-5.757, 4.691, -11.341], [-2.235, 3.275, -11.403], [-3.912, 0.226, -11.405], [-8.363, -6.773, -11.293], [-6.896, -3.625, -11.298], [-8.352, 0.022, -9.018], [-6.266, 3.617, -8.987], [-10.402, -3.611, -8.839], [-12.489, -0.025, -8.779], [-6.296, -3.614, -8.796], [-4.158, 0.015, -8.822], [-4.178, -2.414, -8.095], [-6.273, 1.216, -8.103], [-10.389, 1.201, -8.049], [-4.164, 4.79, -8.041], [-8.361, -2.361, -8.027], [-2.07, 1.202, -8.022], [-10.426, 1.204, -5.5], [-4.17, -2.408, -5.5], [-8.341, -2.408, -5.5], [-6.256, 1.204, -5.5], [-4.17, 4.816, -5.5], [-2.085, 1.204, -5.5], [-8.341, 0.0, -4.666], [-6.256, 3.612, -4.666], [-6.256, -3.612, -4.666], [-4.17, 0.0, -4.666], [-2.085, 3.612, -4.666], [0.0, 0.0, -4.666], [-8.341, 0.0, -2.112], [-6.256, 3.612, -2.112], [-6.256, -3.612, -2.112], [-4.17, 0.0, -2.112], [-2.085, 3.612, -2.112], [0.0, 0.0, -2.112], [-10.426, 1.204, -1.277], [-4.17, -2.408, -1.277], [-8.341, -2.408, -1.277], [-6.256, 1.204, -1.277], [-4.17, 4.816, -1.277], [-2.085, 1.204, -1.277], [-10.426, 1.204, 1.277], [-4.17, -2.408, 1.277], [-8.341, -2.408, 1.277], [-6.256, 1.204, 1.277], [-4.17, 4.816, 1.277], [-2.085, 1.204, 1.277], [-8.341, 0.0, 2.112], [-6.256, 3.612, 2.112], [-6.256, -3.612, 2.112], [-4.17, 0.0, 2.112], [-2.085, 3.612, 2.112], [0.0, 0.0, 2.112], [-8.341, 0.0, 4.666], [-6.256, 3.612, 4.666], [-6.256, -3.612, 4.666], [-4.17, 0.0, 4.666], [-2.085, 3.612, 4.666], [0.0, 0.0, 4.666], [-10.426, 1.204, 5.5], [-4.17, -2.408, 5.5], [-8.341, -2.408, 5.5], [-6.256, 1.204, 5.5], [-4.17, 4.816, 5.5], [-2.085, 1.204, 5.5], [-1.946, 1.125, 8.018], [-10.542, 1.104, 8.014], [-8.242, -2.443, 8.045], [-6.228, 1.206, 8.065], [-4.181, -2.399, 8.078], [-4.206, 4.915, 8.088], [-10.404, -3.614, 8.701], [-8.355, -0.015, 8.806], [-4.103, 0.046, 8.914], [-6.3, 3.591, 8.947], [-6.214, -3.709, 8.947], [-0.004, -0.016, 9.033], [-10.021, -3.291, 11.112], [-8.822, 0.352, 11.243], [-3.504, 0.556, 11.326], [-6.84, 3.277, 11.391], [-6.105, -4.386, 11.415], [-4.026, 3.22, 12.076], [-11.006, -0.968, 12.037], [-6.275, 0.685, 12.124], [-7.814, -2.258, 12.072], [-8.826, -5.496, 12.217], [-1.657, -1.353, 12.351], [-4.668, -2.005, 12.445], [-10.838, 0.831, 13.759], [-3.86, 5.024, 13.862], [-8.048, 1.412, 13.928], [-5.229, 2.047, 13.919], [-6.613, -0.978, 13.928], [-9.408, -1.531, 13.941], [-2.402, 2.613, 13.974], [-8.008, -3.91, 13.961], [-3.811, -0.361, 14.1], [-6.715, 4.395, 14.103], [-1.104, 0.253, 14.093], [-5.28, -3.529, 14.202], [-11.496, -0.671, 16.308], [-8.722, -0.058, 16.321], [-5.963, 0.528, 16.382], [-4.524, 3.528, 16.372], [-10.124, -3.085, 16.341], [-3.168, 1.128, 16.42], [-7.321, 2.9, 16.42], [-7.358, -2.468, 16.392], [-8.726, -5.51, 16.401], [-1.762, -1.318, 16.442], [-5.982, -4.93, 16.407], [-4.575, -1.89, 16.467], [-5.255, -3.39, 18.801], [-8.02, 1.434, 18.728], [-6.648, -0.998, 18.769], [-8.06, -3.996, 18.748], [-10.813, 0.84, 18.716], [-9.428, -1.59, 18.681], [-1.078, 0.196, 18.772], [-3.848, 5.037, 18.734], [-2.493, 2.609, 18.753], [-3.877, -0.39, 18.808], [-6.618, 4.429, 18.785], [-5.251, 2.016, 18.762], [-5.919, -4.873, 21.118], [-8.716, -0.065, 21.1], [-7.356, -2.487, 21.15], [-8.725, -5.502, 21.146], [-11.48, -0.676, 21.101], [-10.132, -3.097, 21.132], [-1.753, -1.278, 21.167], [-4.536, 3.517, 21.147], [-3.185, 1.104, 21.204], [-4.559, -1.877, 21.183], [-7.306, 2.944, 21.16], [-5.946, 0.516, 21.172]]}}, {"contact_face": "(110)", "contact_strains_percent": [6.6, -0.1], "area_angstrom2": 90.4, "formula": "Cd40Nb66S50", "electron_barrier_eV": 0.43, "hole_barrier_eV": 1.74, "interface_energy_J_per_m2": -0.46, "rough_electron_barrier_at_the_opposite_face_eV": 0.21, "k_mesh": [4, 4, 1], "largest_force_eV_per_angstrom": 0.075, "relaxation_settled": true, "thickest_mixed_layer_angstrom": 0.0, "contact_atoms": 66, "contact_atoms_over_3.6_angstrom_from_the_semiconductors": 44, "structure_from_the_learned_potential": {"lattice_angstrom": [[-4.17, 7.223, 0.0], [-8.341, -7.223, 0.0], [2.772, 1.473, 38.222]], "species": ["Nb", "Nb", "Nb", "Nb", "Nb", "Nb", "Nb", "Nb", "Nb", "Nb", "Nb", "Nb", "Nb", "Nb", "Nb", "Nb", "Nb", "Nb", "Nb", "Nb", "Nb", "Nb", "S", "S", "S", "S", "S", "S", "S", "S", "Cd", "Cd", "Cd", "Cd", "Cd", "Cd", "S", "S", "S", "S", "S", "S", "Cd", "Cd", "Cd", "Cd", "Cd", "Cd", "S", "S", "S", "S", "S", "S", "Cd", "Cd", "Cd", "Cd", "Cd", "Cd", "S", "S", "S", "S", "S", "S", "Cd", "Cd", "Cd", "Cd", "Cd", "Cd", "S", "S", "S", "S", "S", "S", "Cd", "Cd", "Cd", "Cd", "Cd", "Cd", "S", "S", "S", "S", "S", "S", "Cd", "Cd", "Cd", "Cd", "Cd", "Cd", "S", "S", "S", "S", "S", "S", "Cd", "Cd", "Cd", "Cd", "S", "S", "S", "S", "S", "S", "Nb", "Nb", "Nb", "Nb", "Nb", "Nb", "Nb", "Nb", "Nb", "Nb", "Nb", "Nb", "Nb", "Nb", "Nb", "Nb", "Nb", "Nb", "Nb", "Nb", "Nb", "Nb", "Nb", "Nb", "Nb", "Nb", "Nb", "Nb", "Nb", "Nb", "Nb", "Nb", "Nb", "Nb", "Nb", "Nb", "Nb", "Nb", "Nb", "Nb", "Nb", "Nb", "Nb", "Nb"], "cartesian_positions_angstrom": [[-7.243, -4.192, -15.342], [-1.553, 1.662, -15.33], [-3.817, 3.713, -15.313], [-4.595, -2.867, -15.279], [-4.229, 0.383, -15.292], [-6.878, -0.876, -15.282], [-11.795, -0.286, -15.285], [-6.477, 2.389, -15.266], [-9.138, 1.058, -15.253], [-1.933, -1.568, -15.215], [-9.516, -2.217, -15.238], [-9.609, -3.945, -13.154], [-3.947, 2.096, -13.11], [-9.098, 2.754, -13.087], [-7.438, -5.872, -13.031], [-4.499, -1.207, -13.013], [-7.102, -2.48, -13.01], [-1.806, 0.019, -12.949], [-9.375, -0.571, -12.95], [-6.368, 3.99, -12.925], [-6.713, 0.834, -12.925], [-3.645, 5.295, -12.92], [-4.737, 0.618, -11.401], [-10.07, -2.393, -11.382], [-6.785, -4.217, -11.341], [-4.502, 3.639, -11.331], [-12.457, -0.086, -11.302], [-2.794, -1.556, -11.29], [-7.512, -0.762, -11.283], [-7.524, 2.485, -11.285], [-6.307, 3.623, -9.073], [-4.154, 0.011, -8.859], [-10.5, -3.446, -8.877], [-8.171, -0.082, -8.807], [-6.236, -3.721, -8.794], [-8.354, -7.183, -8.721], [-2.102, 1.324, -8.126], [-4.204, -2.406, -8.097], [-10.316, 1.084, -8.074], [-4.277, 4.844, -8.039], [-6.206, 1.27, -8.034], [-8.31, -2.488, -8.032], [-10.426, 1.204, -5.5], [-4.17, -2.408, -5.5], [-8.341, -2.408, -5.5], [-6.256, 1.204, -5.5], [-4.17, 4.816, -5.5], [-2.085, 1.204, -5.5], [-8.341, 0.0, -4.666], [-6.256, 3.612, -4.666], [-6.256, -3.612, -4.666], [-4.17, 0.0, -4.666], [-2.085, 3.612, -4.666], [0.0, 0.0, -4.666], [-8.341, 0.0, -2.112], [-6.256, 3.612, -2.112], [-6.256, -3.612, -2.112], [-4.17, 0.0, -2.112], [-2.085, 3.612, -2.112], [0.0, 0.0, -2.112], [-10.426, 1.204, -1.277], [-4.17, -2.408, -1.277], [-8.341, -2.408, -1.277], [-6.256, 1.204, -1.277], [-4.17, 4.816, -1.277], [-2.085, 1.204, -1.277], [-10.426, 1.204, 1.277], [-4.17, -2.408, 1.277], [-8.341, -2.408, 1.277], [-6.256, 1.204, 1.277], [-4.17, 4.816, 1.277], [-2.085, 1.204, 1.277], [-8.341, 0.0, 2.112], [-6.256, 3.612, 2.112], [-6.256, -3.612, 2.112], [-4.17, 0.0, 2.112], [-2.085, 3.612, 2.112], [0.0, 0.0, 2.112], [-8.341, 0.0, 4.666], [-6.256, 3.612, 4.666], [-6.256, -3.612, 4.666], [-4.17, 0.0, 4.666], [-2.085, 3.612, 4.666], [0.0, 0.0, 4.666], [-10.426, 1.204, 5.5], [-4.17, -2.408, 5.5], [-8.341, -2.408, 5.5], [-6.256, 1.204, 5.5], [-4.17, 4.816, 5.5], [-2.085, 1.204, 5.5], [-6.338, 1.429, 7.959], [-4.173, -2.279, 8.008], [-10.528, 1.14, 8.05], [-8.335, -2.474, 8.044], [-4.14, 4.969, 8.069], [-2.079, 1.159, 8.08], [-8.297, -0.036, 8.805], [-4.343, 0.087, 8.878], [-0.038, 0.05, 8.98], [-2.094, 3.615, 8.946], [-6.286, 3.763, 8.966], [-6.152, -3.641, 8.975], [-6.37, -0.577, 10.386], [-5.622, -4.224, 11.373], [-6.569, 4.001, 11.424], [-10.281, -3.542, 11.41], [-4.22, 5.589, 12.127], [-7.828, -2.269, 12.14], [-8.207, -5.549, 12.144], [-4.237, 2.186, 12.226], [-7.407, 1.042, 12.23], [-4.497, -1.104, 12.242], [-6.687, -0.784, 13.807], [-11.797, -0.03, 13.826], [-7.164, -4.01, 13.832], [-6.272, 2.452, 13.89], [-3.716, 3.915, 13.894], [-1.873, -1.45, 13.901], [-4.404, -2.86, 13.897], [-1.555, 1.943, 13.944], [-9.141, 1.211, 13.942], [-9.502, -1.99, 13.95], [-4.052, 0.535, 13.995], [-6.938, -2.403, 16.121], [-6.542, 0.849, 16.134], [-9.592, -3.679, 16.12], [-1.644, 0.228, 16.147], [-7.36, -5.668, 16.158], [-6.169, 4.169, 16.152], [-9.213, -0.416, 16.128], [-8.838, 2.799, 16.147], [-3.556, 5.526, 16.184], [-4.294, -1.161, 16.181], [-3.909, 2.224, 16.235], [-6.742, -0.771, 18.393], [-4.476, -2.76, 18.407], [-6.36, 2.513, 18.404], [-9.4, -2.061, 18.384], [-7.134, -4.043, 18.394], [-9.023, 1.194, 18.393], [-3.715, 3.854, 18.435], [-1.447, 1.88, 18.396], [-11.688, -0.095, 18.418], [-4.096, 0.541, 18.432], [-1.824, -1.415, 18.412], [-6.93, -2.404, 20.666], [-8.831, 2.838, 20.675], [-6.554, 0.892, 20.705], [-9.582, -3.715, 20.676], [-7.319, -5.701, 20.691], [-9.2, -0.43, 20.694], [-3.9, 2.211, 20.702], [-1.637, 0.22, 20.698], [-3.515, 5.491, 20.714], [-4.286, -1.074, 20.675], [-6.181, 4.168, 20.708]]}, "structure_relaxed_in_r2scan": {"lattice_angstrom": [[-4.17, 7.223, 0.0], [-8.341, -7.223, 0.0], [2.766, 1.47, 38.133]], "species": ["Nb", "Nb", "Nb", "Nb", "Nb", "Nb", "Nb", "Nb", "Nb", "Nb", "Nb", "Nb", "Nb", "Nb", "Nb", "Nb", "Nb", "Nb", "Nb", "Nb", "Nb", "Nb", "S", "S", "S", "S", "S", "S", "S", "S", "Cd", "Cd", "Cd", "Cd", "Cd", "Cd", "S", "S", "S", "S", "S", "S", "Cd", "Cd", "Cd", "Cd", "Cd", "Cd", "S", "S", "S", "S", "S", "S", "Cd", "Cd", "Cd", "Cd", "Cd", "Cd", "S", "S", "S", "S", "S", "S", "Cd", "Cd", "Cd", "Cd", "Cd", "Cd", "S", "S", "S", "S", "S", "S", "Cd", "Cd", "Cd", "Cd", "Cd", "Cd", "S", "S", "S", "S", "S", "S", "Cd", "Cd", "Cd", "Cd", "Cd", "Cd", "S", "S", "S", "S", "S", "S", "Cd", "Cd", "Cd", "Cd", "S", "S", "S", "S", "S", "S", "Nb", "Nb", "Nb", "Nb", "Nb", "Nb", "Nb", "Nb", "Nb", "Nb", "Nb", "Nb", "Nb", "Nb", "Nb", "Nb", "Nb", "Nb", "Nb", "Nb", "Nb", "Nb", "Nb", "Nb", "Nb", "Nb", "Nb", "Nb", "Nb", "Nb", "Nb", "Nb", "Nb", "Nb", "Nb", "Nb", "Nb", "Nb", "Nb", "Nb", "Nb", "Nb", "Nb", "Nb"], "cartesian_positions_angstrom": [[-7.232, -4.184, -15.34], [-1.559, 1.666, -15.367], [-3.806, 3.693, -15.296], [-4.597, -2.85, -15.3], [-4.242, 0.407, -15.294], [-6.885, -0.868, -15.286], [-11.782, -0.28, -15.327], [-6.475, 2.394, -15.271], [-9.146, 1.067, -15.29], [-1.943, -1.57, -15.245], [-9.497, -2.227, -15.269], [-9.63, -3.995, -13.222], [-3.978, 2.076, -13.086], [-9.124, 2.774, -13.044], [-7.437, -5.852, -13.042], [-4.485, -1.182, -13.024], [-7.066, -2.459, -13.022], [-1.754, 0.017, -12.984], [-9.381, -0.554, -13.004], [-6.4, 3.999, -12.921], [-6.753, 0.854, -12.922], [-3.628, 5.282, -12.974], [-4.827, 0.605, -11.379], [-10.055, -2.448, -11.446], [-6.806, -4.199, -11.312], [-4.517, 3.675, -11.344], [-12.407, -0.11, -11.312], [-2.785, -1.49, -11.295], [-7.588, -0.748, -11.281], [-7.555, 2.508, -11.234], [-6.292, 3.602, -9.063], [-4.143, -0.006, -8.889], [-10.486, -3.467, -8.952], [-8.19, -0.073, -8.816], [-6.234, -3.713, -8.805], [-8.363, -7.2, -8.746], [-2.102, 1.316, -8.122], [-4.189, -2.417, -8.079], [-10.33, 1.086, -8.055], [-4.252, 4.825, -8.033], [-6.2, 1.244, -8.016], [-8.32, -2.489, -8.024], [-10.426, 1.204, -5.5], [-4.17, -2.408, -5.5], [-8.341, -2.408, -5.5], [-6.256, 1.204, -5.5], [-4.17, 4.816, -5.5], [-2.085, 1.204, -5.5], [-8.341, 0.0, -4.666], [-6.256, 3.612, -4.666], [-6.256, -3.612, -4.666], [-4.17, 0.0, -4.666], [-2.085, 3.612, -4.666], [0.0, 0.0, -4.666], [-8.341, 0.0, -2.112], [-6.256, 3.612, -2.112], [-6.256, -3.612, -2.112], [-4.17, 0.0, -2.112], [-2.085, 3.612, -2.112], [0.0, 0.0, -2.112], [-10.426, 1.204, -1.277], [-4.17, -2.408, -1.277], [-8.341, -2.408, -1.277], [-6.256, 1.204, -1.277], [-4.17, 4.816, -1.277], [-2.085, 1.204, -1.277], [-10.426, 1.204, 1.277], [-4.17, -2.408, 1.277], [-8.341, -2.408, 1.277], [-6.256, 1.204, 1.277], [-4.17, 4.816, 1.277], [-2.085, 1.204, 1.277], [-8.341, 0.0, 2.112], [-6.256, 3.612, 2.112], [-6.256, -3.612, 2.112], [-4.17, 0.0, 2.112], [-2.085, 3.612, 2.112], [0.0, 0.0, 2.112], [-8.341, 0.0, 4.666], [-6.256, 3.612, 4.666], [-6.256, -3.612, 4.666], [-4.17, 0.0, 4.666], [-2.085, 3.612, 4.666], [0.0, 0.0, 4.666], [-10.426, 1.204, 5.5], [-4.17, -2.408, 5.5], [-8.341, -2.408, 5.5], [-6.256, 1.204, 5.5], [-4.17, 4.816, 5.5], [-2.085, 1.204, 5.5], [-6.309, 1.394, 7.977], [-4.161, -2.295, 8.015], [-10.493, 1.14, 8.065], [-8.33, -2.46, 8.053], [-4.142, 4.968, 8.077], [-2.064, 1.159, 8.105], [-8.27, -0.042, 8.837], [-4.323, 0.066, 8.889], [-0.013, 0.05, 8.985], [-2.096, 3.621, 8.926], [-6.272, 3.745, 8.954], [-6.153, -3.631, 8.986], [-6.331, -0.642, 10.456], [-5.646, -4.293, 11.399], [-6.539, 3.977, 11.443], [-10.324, -3.454, 11.419], [-4.322, 5.621, 12.16], [-7.827, -2.298, 12.168], [-8.269, -5.561, 12.175], [-4.152, 2.167, 12.276], [-7.377, 1.054, 12.215], [-4.44, -1.136, 12.292], [-6.708, -0.779, 13.852], [-11.808, -0.027, 13.857], [-7.175, -4.041, 13.881], [-6.29, 2.441, 13.936], [-3.721, 3.944, 13.941], [-1.936, -1.496, 13.924], [-4.445, -2.884, 13.961], [-1.611, 1.968, 13.95], [-9.105, 1.199, 13.928], [-9.488, -1.98, 13.971], [-4.084, 0.526, 14.058], [-6.956, -2.402, 16.14], [-6.54, 0.849, 16.166], [-9.621, -3.673, 16.155], [-1.645, 0.231, 16.16], [-7.358, -5.65, 16.158], [-6.172, 4.154, 16.179], [-9.233, -0.396, 16.171], [-8.844, 2.8, 16.177], [-3.556, 5.531, 16.188], [-4.286, -1.15, 16.225], [-3.901, 2.226, 16.259], [-6.734, -0.755, 18.387], [-4.475, -2.742, 18.375], [-6.34, 2.539, 18.375], [-9.419, -2.05, 18.357], [-7.143, -4.03, 18.369], [-9.017, 1.21, 18.371], [-3.7, 3.869, 18.433], [-1.461, 1.883, 18.392], [-11.693, -0.083, 18.383], [-4.078, 0.553, 18.424], [-1.818, -1.412, 18.394], [-6.926, -2.394, 20.588], [-8.823, 2.858, 20.608], [-6.554, 0.884, 20.64], [-9.588, -3.706, 20.635], [-7.302, -5.685, 20.617], [-9.194, -0.425, 20.62], [-3.907, 2.198, 20.657], [-1.609, 0.232, 20.645], [-3.51, 5.5, 20.674], [-4.263, -1.07, 20.607], [-6.177, 4.164, 20.66]]}}], "notes_on_the_results": {"notes": ["in cells 1, 2 and 3 the two interfaces together are rich in the semiconductor's anions, as the search could choose among a face's endings and add atoms; a real contact with fewer to draw on could have another barrier", "at electron barriers under 0.18 eV the Fermi level is inside r²SCAN's own conduction band, whose electrons may hold the barrier up", "a negative interface energy may mean that the two crystals gain by reacting, or may come from where a free chemical potential was put in its range. The barrier is that of the arrangements found, and another search could give a different one", "the search could add or remove atoms at the chemical potentials given, as if from a reservoir, and the interface energy includes what that gained; had the two crystals been their only source, with pure elements left over, the same cells would give 0.21 J/m², or less if those elements reacted in turn", "the calculated gap is 0.2 to 0.4 eV narrower than the measured one"]}, "run_times": ["structure search with the learned potential PET-MAD, 3 runs (109 to 163 atoms): 716 to 1,252 s each on 16 vCPUs (AMD EPYC).", "r²SCAN relaxation in our DFT code, 3 runs (109 to 163 atoms): 180 to 410 s each on 16 vCPUs (AMD EPYC, Intel Xeon).", "r²SCAN single point in our DFT code (109 atoms): 652 s on 16 vCPUs (AMD EPYC).", "r²SCAN single point in our DFT code, 2 runs (156 to 163 atoms): 240 to 482 s each on 60 vCPUs (AMD EPYC)."]}